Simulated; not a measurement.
{"formula": "C6H14Cl5MoN2O2", "space_group": "P-1", "property": "orbital make-up of the electronic states", "method": {"name": "r²SCAN+rVV10, with Löwdin's projections of the states", "program": "our DFT code", "known_error": "In our tests on 61 crystals, our DFT code and VASP agreed within 0.05 eV on a centre and 1 point on a share nine times in ten, but another choice of orbitals often changes a share by 10 to 60% of itself, and typically moves a centre by 0.1 eV, or by 0.3 for an early metal's d and 0.7 for a metal's p."}, "notes": ["Our DFT code projects the states on free atoms' orbitals, made orthogonal by Löwdin's method, and our own script averages over energy, so counts and shares are approximate.", "A shell's centre is the mean energy of the middle 80% of its filled states, over all its element's atoms, and its marks are the means around their 10% and 90% points. Its count includes its share of the bonds, so a formally empty shell has one too.", "What a shell has below the lowest energy that is counted, as in the 2s bands of N, O and F, is left out, so its count can be short.", "Energies are from the valence-band top, and states are counted down to −12 eV. A shell may have gaps between its marks, so its centre is a mean and needn't be a level. Weight in a distant band can pull a mark far out, and the centre too.", "The shares of the highest filled and the lowest empty state are means over any states that are degenerate with them. Those within 0.3 eV can differ, since a flatter band nearby can outweigh that state.", "The rest of the states lies in shells that aren't named, such as most elements' outer s, or in no orbital, as between the atoms. Most metals' empty p shells aren't projected on, so their neighbours' counts and shares take in part of that weight.", "The remaining notes are on the crystal's structure and ground state.", "Without a U, the gap in r²SCAN+rVV10 of a compound with moments on an open d shell can be several times too narrow.", "r²SCAN+rVV10 can choose the wrong magnetic order, or give one to a crystal that really has none."], "caution": "The crystal's structure or ground state is in some doubt; see the notes after the results.", "values": {"filled_shells": {"N 2p": {"electrons_per_atom": 2.7, "centre_eV": -5.86, "lower_mark_eV": -8.6, "upper_mark_eV": -1.5}, "H 1s": {"electrons_per_atom": 0.6, "centre_eV": -6.1, "lower_mark_eV": -9.5, "upper_mark_eV": -3.6}, "Mo 4d": {"electrons_per_atom": 3.8, "centre_eV": -4.12, "lower_mark_eV": -5.8, "upper_mark_eV": -0.4}, "C 2p": {"electrons_per_atom": 2.8, "centre_eV": -6.14, "lower_mark_eV": -8.9, "upper_mark_eV": -4.1}, "O 2p": {"electrons_per_atom": 4.6, "centre_eV": -4.37, "lower_mark_eV": -7.5, "upper_mark_eV": -1.8}, "Cl 3p": {"electrons_per_atom": 5.4, "centre_eV": -2.78, "lower_mark_eV": -5.2, "upper_mark_eV": -1.6}}, "shares_within_0.3_eV_of_the_valence_band_top_percent": {"Mo 4d": 57, "Cl 3p": 38, "C 2p": 1, "the rest": 2}, "shares_within_0.3_eV_of_the_conduction_band_bottom_percent": {"Mo 4d": 63, "O 2p": 18, "Cl 3p": 13, "C 2p": 2, "N 2p": 1, "H 1s": 1, "the rest": 3}, "shares_of_the_highest_filled_state_percent": {"Mo 4d": 57, "Cl 3p": 39, "C 2p": 1, "the rest": 2}, "shares_of_the_lowest_empty_state_percent": {"Mo 4d": 72, "Cl 3p": 19, "C 2p": 3, "N 2p": 1, "H 1s": 1, "the rest": 3}}, "structure": {"cell": {"a": 8.692, "b": 8.903, "c": 11.248, "alpha": 96.73, "beta": 102.8, "gamma": 120.18}, "sites": [["N", "2i", 0.0187, 0.3224, 0.23], ["N", "2i", 0.4298, 0.248, 0.7747], ["H", "2i", 0.126, 0.5593, 0.3683], ["H", "2i", 0.0831, 0.6315, 0.6269], ["H", "2i", 0.0988, 0.7189, 0.9636], ["H", "2i", 0.0308, 0.1437, 0.107], ["H", "2i", 0.021, 0.5046, 0.8646], ["H", "2i", 0.1347, 0.3841, 0.4257], ["H", "2i", 0.2306, 0.7016, 0.8678], ["H", "2i", 0.2662, 0.9679, 0.698], ["H", "2i", 0.2805, 0.0501, 0.8568], ["H", "2i", 0.2672, 0.1522, 0.5877], ["H", "2i", 0.2981, 0.5945, 0.0982], ["H", "2i", 0.4803, 0.6416, 0.032], ["H", "2i", 0.4752, 0.0536, 0.8282], ["H", "2i", 0.4162, 0.4791, 0.1217], ["Mo", "2i", 0.2143, 0.9514, 0.2732], ["C", "2i", 0.0518, 0.4143, 0.3576], ["C", "2i", 0.0646, 0.2035, 0.2074], ["C", "2i", 0.0889, 0.6489, 0.8733], ["C", "2i", 0.357, 0.0661, 0.7896], ["C", "2i", 0.3695, 0.2696, 0.6673], ["C", "2i", 0.432, 0.6056, 0.1119], ["O", "2i", 0.1404, 0.1596, 0.2925], ["O", "2i", 0.2608, 0.7919, 0.2465], ["Cl", "2i", 0.0698, 0.8603, 0.4299], ["Cl", "2i", 0.0956, 0.2271, 0.8836], ["Cl", "2i", 0.3393, 0.0968, 0.1183], ["Cl", "2i", 0.4408, 0.4729, 0.6428], ["Cl", "2i", 0.4996, 0.1761, 0.4336]], "relaxed_in": "r²SCAN+rVV10", "starting_structure": "a measured one from the Crystallography Open Database"}, "ground_state": {"method": "r²SCAN+rVV10", "program": "our DFT code", "energy_above_hull_meV_per_atom": 184, "magnetic_order": "antiferromagnetic", "kind_of_order_is_decided_in_this_method": false}, "notes_on_the_results": {"notes": ["The remaining notes are on the crystal's structure and ground state.", "The magnetic order is undecided, since the lowest states are too close to rank with confidence.", "The gap depends on the order: in r²SCAN+rVV10 and on the same k-points, another state, with a net moment of 1.0 μB per formula unit, has a gap that is 0.07 eV narrower."]}, "run_times": {"this_property": ["Our DFT code, r²SCAN+rVV10 single point with density of states (60 atoms, 48 k-points, 384-point k-mesh for the density of states, spin-polarised): 20 min on 16 vCPUs (Intel Xeon)."]}}